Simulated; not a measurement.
{"formula": "Sr5Nb4O15", "space_group": "P-3c1", "property": "quasiparticle band gap", "method": {"name": "G₀W₀ from r²SCAN, without phonons or spin–orbit coupling, but for the values that name the coupling", "program": "dft", "known_error": "In our tests on 47 oxides of early transition metals, G₀W₀ from r²SCAN was nearly always too wide: by 0.3 eV on average against ten band gaps, and by 1.2 against 37 edges of absorption. With Ti, V or Cr that is probably partly because our basis is incomplete."}, "notes": ["For the gap with spin–orbit coupling, each band edge is moved as the coupling moves it in r²SCAN.", "Excitons absorb light below this gap: by some tens of meV in a covalent semiconductor, by up to several tenths of an eV in an oxide, and by 1 to 4 eV where molecular ions or separate groups, such as NO₂⁻ or VO₄³⁻, hold them.", "The DFT code gives the quasiparticle levels, and our own scripts extrapolate them in plane waves and k-points and interpolate them onto a denser mesh of k-points."], "caution": "Some of these results are doubtful; see the notes after them.", "structure": {"cell": {"a": 5.671, "c": 22.955}, "sites": [["Sr", "2a", 0, 0, 0.25], ["Sr", "4d", "1/3", "2/3", 0.0297], ["Sr", "4d", "1/3", "2/3", 0.3584], ["Nb", "4c", 0, 0, 0.0906], ["Nb", "4d", "1/3", "2/3", 0.1972], ["O", "6f", 0.4571, 0, 0.25], ["O", "12g", 0.1025, 0.3322, 0.4444], ["O", "12g", 0.12, 0.3321, 0.6539]], "relaxed_in": "r²SCAN", "starting_structure": "a measured one from the Crystallography Open Database"}, "values": {"band_gap_eV": 4.77, "gap_type": "indirect, but nearly direct", "valence_top_at": "M", "conduction_bottom_at": "Γ", "least_direct_gap_eV": 4.81, "least_direct_gap_at": "Γ", "numerical_error_eV": 0.07, "quasiparticle_weight_at_valence_top": 0.75, "quasiparticle_weight_at_conduction_bottom": 0.79, "gap_between_the_same_states_in_r²SCAN_eV": 3.4, "gap_between_the_same_states_with_bare_exchange_eV": 13.7, "band_gap_with_spin_orbit_eV": 4.76, "least_direct_gap_with_spin_orbit_eV": 4.79}, "measured": ["Measured: band gap 4.04 eV (powder, diffuse reflectance onset).", "Measured: optical gap 4.04 eV (at an unstated temperature, from the onset of diffuse reflectance, on a powder)."], "ground_state": {"method": "r²SCAN", "program": "dft", "energy_above_hull_meV_per_atom": 0, "band_gap_eV": 3.42, "magnetic_order": "none"}, "notes_on_the_results": {"notes": ["Other k-points, in another valley or along a flat band, lie so near an edge in energy that whether the gap is direct is too close to tell. Taken at face value, the valence band is 0.04 eV lower at Γ than at M.", "On 9 k-points, with the screening and the empty bands cut off at 100 eV, G₀W₀'s gap is an unconverged 4.56 eV. Extrapolating the mesh, from 4 and 9 points, changes that by 0.00 eV. Extrapolating the basis, by runs with harder PAW files and cutoffs of up to 260 eV on a coarser mesh, and by a remainder that is fitted to higher cutoffs in small cells, changes it by +0.22 eV. The numerical error is about ±0.07 eV, mostly from the basis.", "Spin–orbit coupling changes r²SCAN's gap by under 0.02 eV."]}, "run_times": {"this_property": ["G₀W₀@r²SCAN quasiparticle energies with their ground state, 3 runs (48 atoms): from 40 s (4 k-points, 1,644 bands, 100 eV screening cutoff) to 65 s (1 k-point, 3,269 bands, 165 eV screening cutoff) on 16 vCPUs (AMD EPYC), summing to 2.8 min.", "G₀W₀@r²SCAN quasiparticle energies with their ground state, 2 runs (48 atoms, 1 k-point): 42 s (1,644 bands, 100 eV screening cutoff) and 85 s (1,754 bands, 105 eV screening cutoff) on 4 vCPUs (AMD EPYC).", "G₀W₀@r²SCAN quasiparticle energies with their ground state (48 atoms, 1 k-point, 6,278 bands, 260 eV screening cutoff): 77 s on 60 vCPUs (AMD EPYC).", "r²SCAN single point with band energies, 2 runs (48 atoms, 16 k-points): 16 s (bands at 1 k-point) and 19 s (bands at 2 k-points) on 4 vCPUs (AMD EPYC).", "r²SCAN+SOC single point with band energies (48 atoms, 16 k-points, with a search for the band edges over many further k-points): 35 s on 16 vCPUs (AMD EPYC).", "Together these used 2.4 vCPU-hours."]}}